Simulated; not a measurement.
{"formula": "BeCl2", "space_group": "Ibam", "property": "refractive index and optical absorption", "method": {"name": "r²SCAN+rVV10 by independent particles, moved to HSE06's gap, without excitons, local fields, phonons or spin–orbit coupling", "program": "dft", "known_error": "In our tests on 54 crystals with direct gaps over 1.2 eV, it missed the refractive index measured below the gap by 3% on average, while Abbe numbers were about a quarter too high, and absorption near the edge was often only half the measured."}, "notes": ["Local fields would lower the index and the absorption most for light polarised perpendicular to its chains.", "The onsets rest on HSE06's gap, which is too narrow in such halides, and leave out excitons, which lower a real edge and so take back part of that error. In our tests on five, that gap lay from 1.5 eV under the measured edge of absorption to 0.3 above it.", "The remaining notes are on the crystal's structure and ground state.", "A real form can lie above another if it is made at high pressure or temperature. DFT can also misrank two forms, as r²SCAN puts rutile above anatase, and hcp Co above bcc.", "The gap of a halide in r²SCAN+rVV10 is typically 25 to 35% too narrow, by our tests."], "caution": "The crystal's structure or ground state is in some doubt; see the notes after the results.", "structure": {"cell": {"a": 5.155, "b": 9.693, "c": 5.204}, "sites": [["Be", "4a", 0, 0, 0.25], ["Cl", "8j", 0.2129, 0.1135, 0]], "relaxed_in": "r²SCAN+rVV10", "starting_structure": "a measured one from the Crystallography Open Database"}, "values": {"refractive_index_at_long_wavelengths": 1.67, "electronic_permittivity": 2.79, "refractive_index_at_589_nm": 1.69, "refractive_index_at_589_nm_by_polarisation": {"along a": 1.67, "along b": 1.67, "along c": 1.72}, "birefringence_at_long_wavelengths": 0.048, "birefringence_at_589_nm": 0.05, "abbe_number": 59, "onset_of_direct_absorption_at_1_per_μm_eV": 8.3, "onset_above_band_gap_eV": 0.45, "onset_of_direct_absorption_at_10_per_μm_eV": 8.69, "direct_absorption_at_589_nm_per_μm": 0, "efficiency_of_an_ideal_solar_cell_0.5_μm_thick_by_direct_absorption_percent": 0.0}, "measured": ["Measured on BeCl2 (phase not stated): refractive index 1.719 (293 K)."], "ground_state": {"method": "r²SCAN+rVV10", "program": "dft", "energy_above_hull_meV_per_atom": 16, "magnetic_order": "none"}, "notes_on_the_results": {"notes": ["Every transition is moved up by 0.84 eV, which makes the least direct gap 8.05 eV, as in HSE06. The band gap in HSE06 is 7.85 eV, and without phonons nothing is absorbed between the two.", "The transition across r²SCAN+rVV10's least direct gap, at Γ, is forbidden or nearly so: its Kane energy 2|p|²/m is under 0.01 eV. The first transition at that point whose mean Kane energy is 1 eV or more lies 0.20 eV higher.", "Some polarisation reaches 1 per μm at 8.24 eV, and at 8.62 eV all of them do, a spread of 0.39 eV. By axis, it is first reached at 8.24 eV along a, 8.31 eV along b and 8.62 eV along c.", "Up to 15 eV, the mean ε₂, smoothed, has peaks of 7.2 at 11.3 eV and 7.1 at 12.3 eV.", "The remaining notes are on the crystal's structure and ground state.", "The crystal lies 16 meV per atom above another structure of this formula, a measured one (COD 1526854) in space group I4_1/acd."]}, "run_times": {"this_property": ["HSE06 single point with band energies (6 atoms, 48 k-points, bands at 5 k-points): 10 s on 16 vCPUs (AMD EPYC).", "r²SCAN+rVV10 single point with independent-particle optics, 2 runs (6 atoms, 128 k-points): 9 s (1 k-point for the optics, 19 empty bands) and 35 s (30 empty bands) on 4 vCPUs (AMD EPYC).", "Together these used 5.6 vCPU-minutes."]}}